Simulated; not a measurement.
{"formula": "HfZrPd", "space_group": "P4/nmm", "property": "orbital make-up of the electronic states", "method": {"name": "r²SCAN, with Löwdin's projections of the states", "program": "our DFT code", "known_error": "In our tests on 61 crystals, our DFT code and VASP agreed within 0.05 eV on a centre and 1 point on a share nine times in ten, but another choice of orbitals often changes a share by 10 to 60% of itself, and typically moves a centre by 0.1 eV, or by 0.3 for an early metal's d and 0.7 for a metal's p."}, "notes": ["Our DFT code projects the states on free atoms' orbitals, made orthogonal by Löwdin's method, and our own script averages over energy, so counts and shares are approximate.", "A shell's centre is the mean energy of the middle 80% of its filled states, over all its element's atoms, and its marks are the means around their 10% and 90% points. Its count includes its share of the bonds, so a formally empty shell has one too.", "Energies are from the Fermi level, and states are counted down to −12 eV, or −17 for Hf 5d and Zr 4d. A shell may have gaps between its marks, so its centre is a mean and needn't be a level. Weight in a distant band can pull a mark far out, and the centre too.", "Densities of states are of both spins, and are converged to about 5%, except beside narrow peaks and in dips. Those at the Fermi level are averaged over about 0.1 eV, so beside a steep edge they take in its tail.", "The rest of the states lies in shells that aren't named, such as most elements' outer s, or in no orbital, as between the atoms. Most metals' empty p shells aren't projected on, so their neighbours' counts and shares take in part of that weight.", "These states are calculated without spin–orbit coupling, which would split Hf 5d."], "structure": {"origin_choice": 2, "cell": {"a": 3.301, "c": 10.806}, "sites": [["Hf", "2c", 0.25, 0.25, 0.0909], ["Zr", "2c", 0.25, 0.25, 0.4055], ["Pd", "2c", 0.25, 0.25, 0.7549]], "relaxed_in": "r²SCAN", "starting_structure": "a calculated one from the Open Quantum Materials Database"}, "values": {"filled_shells": {"Hf 5d": {"electrons_per_atom": 3.0, "centre_eV": -1.88, "lower_mark_eV": -4.5, "upper_mark_eV": -0.4}, "Zr 4d": {"electrons_per_atom": 3.0, "centre_eV": -1.7, "lower_mark_eV": -4.2, "upper_mark_eV": -0.4}, "Pd 4d": {"electrons_per_atom": 9.2, "centre_eV": -3.87, "lower_mark_eV": -4.7, "upper_mark_eV": -2.3}}, "states_at_the_fermi_level_per_eV_per_atom": 0.6, "mean_states_per_eV_per_atom_in_ranges_from_the_fermi_level": {"−1.5 to 0 eV": 1.0, "−0.3 to 0 eV": 0.69, "0 to 0.3 eV": 0.66, "0 to 1.5 eV": 0.88}, "shares_at_the_fermi_level_percent": {"Zr 4d": 38, "Hf 5d": 33, "Pd 4d": 13, "the rest": 17}, "states_at_the_fermi_level_per_eV_per_atom_of_its_element": {"Hf 5d": 0.59, "Zr 4d": 0.68, "Pd 4d": 0.23}}, "ground_state": {"method": "r²SCAN", "program": "our DFT code", "energy_above_hull_meV_per_atom": 1, "magnetic_order": "none"}, "notes_on_the_results": {"notes": ["Within 1.5 eV of the Fermi level the density of states, per eV and atom and averaged over about 0.1 eV, is highest (2.17) at −0.90 eV. It stays above half of that from −1.08 to −0.73 eV. Within 1.5 eV of the Fermi level it is lowest (0.42) at +0.50 eV."]}, "run_times": {"this_property": ["Our DFT code, r²SCAN single point with density of states (6 atoms, 484 k-points, 2,400-point k-mesh for the density of states): 48 s on 4 vCPUs (AMD EPYC)."]}}